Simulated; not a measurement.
{"formula": "Ba3Ce2O5Cl2", "space_group": "I4/mmm", "property": "magnetic ground state among collinear orders", "method": {"name": "r²SCAN+U (U = 1 eV on Ce)", "program": "dft", "known_error": "On oxides and halides of Ce and uranium we have tested it on only two measured magnets, which are too few to give its error."}, "notes": ["The moments are spins alone, and a site's is that within a sphere whose radius is about 0.4 of its atom's shortest bond.", "The electrons with a U may settle in several states, and this is the lowest that a search found in this cell. The moment on Ce is the spin alone, without the orbital moment, which opposes the spin and is usually larger.", "In our tests on UO₂, CeO₂ and CeF₃, the gap in r²SCAN+U was about 1 to 3 eV too narrow (against the measured gaps in Chen and Kaltsoyannis, J. Phys. Chem. C 126, 11426, 2022; Lukens et al., Chemical Science, 2023; and Itoh et al., Journal of Luminescence, 2009)."], "caution": "Some of these results are doubtful; see the notes after them.", "values": {"magnetic_order": "antiferromagnetic", "kind_of_order_is_decided_in_this_method": false, "net_moment_μB_per_formula_unit": 0.0, "site_moments_μB": {"Ce": [0.89, -0.89]}, "list_of_orders": [{"order": "the ground state's order (spins opposed in all of the Ce–Ce pairs at 4.55 Å and half at 8.90 Å)", "energy_meV_per_magnetic_atom": -0.6}, {"order": "spins opposed in 4/5 of the Ce–Ce pairs at 4.55 Å and half at 8.90 Å", "energy_meV_per_magnetic_atom": -0.5}, {"order": "spins opposed in 3/5 of the Ce–Ce pairs at 4.55 Å and half at 8.90 Å", "energy_meV_per_magnetic_atom": -0.3}, {"order": "spins opposed in 2/5 of the Ce–Ce pairs at 4.55 Å and half at 8.90 Å", "energy_meV_per_magnetic_atom": -0.2}, {"order": "parallel spins", "energy_meV_per_magnetic_atom": 0}]}, "structure": {"cell": {"a": 4.556, "c": 25.686}, "sites": [["Ba", "2a", 0, 0, 0], ["Ba", "4e", 0, 0, 0.165], ["Ce", "4e", 0, 0, 0.4115], ["O", "2b", 0, 0, 0.5], ["O", "8g", 0, 0.5, 0.1032], ["Cl", "4e", 0, 0, 0.2917]], "relaxed_in": "r²SCAN+U (U = 1 eV on Ce)", "starting_structure": "a calculated one from the Alexandria database"}, "ground_state": {"method": "r²SCAN+U", "program": "dft", "energy_above_hull_meV_per_atom": 57}, "notes_on_the_results": {"notes": ["By their coarse meshes of k-points, the list's energies can be several meV off.", "The lowest orders that were compared lie within 1 meV per magnetic atom of each other, so in this method the crystal would order only below about 10 K, if at all, unless other pairs of spins couple more strongly.", "The magnetic order is undecided, since the lowest states are too close to rank with confidence. One of them has a net moment of 2.0 μB per formula unit, and the values are for another. Spins are opposed in all of the Ce–Ce pairs at 4.55 Å and in none at 6.44 Å. The pairs that O bridges at over 140° are Ce–O–Ce at 4.55 Å (161 to 180°), all opposed.", "This is the lowest state found from nine collinear starts. The list's distances and energies, per Ce, are from rougher runs with fewer k-points, on the structure relaxed from parallel spins. With the full k-points, and relaxed only where that promised a gain, this state lies 0.7 meV per Ce below parallel spins. Relaxing this order promised next to no gain, so its structure is the one to which the parallel start relaxed. The list leaves out further states, from 0.0 up."]}}